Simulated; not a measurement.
{"formula": "MgGa2", "space_group": "P6/mmm", "property": "Bader charges", "method": {"name": "r²SCAN, with Bader's analysis of the density", "program": "our DFT code", "known_error": "In our tests on over 100 crystals, our DFT code's and VASP's mean charges of an element differed by 0.01 e in the median, and by about 0.3 e at most, in perchlorates, where our DFT code's match a calculation with all the electrons."}, "notes": ["A Bader charge is not an oxidation state: in a salt it's usually smaller, and in an alloy it also counts how the atoms share the space.", "Our own script averages the atoms' charges, and gives any maximum of the density on a bond between two like atoms of a non-metal or metalloid to those atoms.", "Electrons between the atoms, as in an electride, count as an atom's unless the density has a maximum there."], "structure": {"cell": {"a": 4.535, "c": 3.04}, "sites": [["Mg", "1a", 0, 0, 0], ["Ga", "2d", "1/3", "2/3", 0.5]], "relaxed_in": "r²SCAN", "starting_structure": "a guess, made by putting other elements into another crystal's structure, and relaxing or resizing it with learned potentials"}, "values": {"mean_charges_e": {"Mg": 1.55, "Ga": -0.78}, "mean_basin_volumes_Å3": {"Mg": 6.7, "Ga": 23.7}}, "ground_state": {"method": "r²SCAN", "program": "our DFT code", "energy_above_hull_meV_per_atom": 62, "magnetic_order": "none"}, "notes_on_the_results": {"notes": ["The remaining notes are on the crystal's structure and ground state.", "The crystal lies 62 meV per atom above another structure of this formula, a measured one (COD 1523559) in space group P6_3/mmc."]}, "run_times": {"this_property": ["Our DFT code, r²SCAN single point with Bader charges (3 atoms, 4,950 k-points): 8 s on 4 vCPUs (Intel Xeon)."]}}